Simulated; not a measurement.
{"formula": "Ca4CuAgN2", "space_group": "Amm2", "property": "Bader charges", "method": {"name": "r²SCAN, with Bader's analysis of the density", "program": "our DFT code", "known_error": "In our tests on over 100 crystals, our DFT code's and VASP's mean charges of an element differed by 0.01 e in the median, and by about 0.3 e at most, in perchlorates, where our DFT code's match a calculation with all the electrons."}, "notes": ["A Bader charge is not an oxidation state: in a salt it's usually smaller, and in an alloy it also counts how the atoms share the space.", "Our own script averages the atoms' charges, and gives any maximum of the density on a bond between two like atoms of a non-metal or metalloid to those atoms.", "Electrons between the atoms, as in an electride, count as an atom's unless the density has a maximum there."], "caution": "The crystal's structure or ground state is in some doubt; see the notes after the results.", "structure": {"cell": {"a": 4.84, "b": 3.558, "c": 18.238}, "sites": [["Ca", "2a", 0, 0, 0], ["Ca", "2a", 0, 0, 0.1786], ["Ca", "2b", 0.5, 0, 0.3892], ["Ca", "2b", 0.5, 0, 0.5671], ["Cu", "2a", 0, 0, 0.8157], ["Ag", "2b", 0.5, 0, 0.7508], ["N", "2a", 0, 0, 0.591], ["N", "2b", 0.5, 0, 0.9763]], "relaxed_in": "r²SCAN", "starting_structure": "a calculated one from the Open Quantum Materials Database"}, "values": {"mean_charges_e": {"Ca": 1.38, "Cu": -0.7, "Ag": -0.84, "N": -1.99}, "mean_basin_volumes_Å3": {"Ca": 14.1, "Cu": 27.8, "Ag": 31.4, "N": 20.7}}, "ground_state": {"method": "r²SCAN", "program": "our DFT code", "energy_above_hull_meV_per_atom": 61, "magnetic_order": "none"}, "notes_on_the_results": {"notes": ["The remaining notes are on the crystal's structure and ground state.", "The ground state's bands, in r²SCAN, touch or overlap only slightly, and that functional can close a real gap."]}, "run_times": {"this_property": ["Our DFT code, r²SCAN single point with Bader charges (8 atoms, 560 k-points): 45 s on 4 vCPUs (AMD EPYC)."]}}